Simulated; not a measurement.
{"what": "The passage of one O₂ molecule from the gas through monolayer InSe with no defect.", "series": ["Gases through monolayer InSe with no defect (the gas changes)", "O₂ through openings in monolayer InSe (the opening changes)", "O₂ through sheets with no defect (the sheet changes)"], "method": "Plane-wave PAW DFT in VASP 6.6.1, with Gaussian smearing of 0.01 eV, and a correction of the energy for the cell's dipole. Structures, and every value that names no other method, are from r²SCAN+rVV10 on Γ alone, at its own lattice constant. Structures, paths and vibrations are on quicker settings (450 eV, coarser grids and softer datasets), and the values under energies are single points at 500 eV. At each minimum and top the next lower total moment was tried too. So was the next higher, if the free guest and the empty sheet have that much, if moments were opposed, or if the gap for turning a spin was under 1.2 eV. Where a low-lying state had two or more unpaired electrons on separate atoms, one start with those opposed was tried as well. The values of HSE06+D3(BJ), rev-vdW-DF2, RPBE+D3(0) are single points at those structures, from r²SCAN+rVV10's lowest spin state and any of another total within 0.4 eV, and not their own minima or saddles. D3 is added by the library dftd3, with no three-body term. Each value under energies includes the change that r²SCAN+rVV10 gave on a shifted 2×2 k-mesh. The periodic cell is neutral, with one guest, and the sheet free-standing, with no substrate or field. Spin is collinear, with no spin–orbit coupling. Energies are static, with no zero-point or thermal terms, except where they say so.", "search": "The learned potential PET-MAD-S 1.6 proposed the structures. It relaxed the gas from 36 random places and turns within the sheet, each at a fixed height and within 2.5 Å of the cell's middle, and from ten above it. From 5 of the lowest of those in which the gas and the sheet stayed whole, it pulled the gas out to both sides, which gave 4 whole ways through. r²SCAN+rVV10 followed the lowest 2 unlike ones from end to end, by our own optimiser: each image was relaxed across the path, with a spring to its proposed place, and the saddles of any highest humps were then converged with no spring. A saddle's order was tested only in the gas's own vibrations. Minima were relaxed in r²SCAN+rVV10 with every atom free and the cell fixed. No way was tried on which the gas comes out in pieces or changes atoms with the sheet, and reactions weren't searched for, so a lower route or minimum may exist.", "lab_check": "This kind missed four of its five marks against measurements, in r²SCAN+rVV10, one of them only for want of two rates. The barriers out of bilayer silica's cage for Ar, Kr and Xe are 1% under, 11% over and 22% over those that we infer from release temperatures on Ru (Zhong et al., Adv. Funct. Mater. 29, 1806583), so their rise from Ar to Xe is 57% too steep. Ten wells on graphene are 19% deeper in all than values scaled from graphite's, and neon's twice as deep. Three wells' heights are within 4%. Of twelve measured limits on rates through perfect sheets, ten are met, and for two we have no rate. We found no measured barrier for a known vacancy, boundary or hole, so those are unchecked.", "known_errors": "The search can miss a lower path or minimum. Eight random cases were searched again, harder and from another seed: seven gave the same within 2 meV, and one a top 16% higher. In cells 1.8 times as large, three cases on graphene and h-BN had tops and wells within 7%. The other functionals are at the main one's lattice constant, so part of their spread is strain. In graphene and h-BN, RPBE gains about 0.8 eV for each Å by which the sheet's bonds lengthen in all, which can be most of a low barrier, and rev-vdW-DF2 a third of that. On the chalcogenides that turns the relaxations' noise into up to 0.01 eV, or all of helium's well. ", "definitions": "Energies count from the free, relaxed gas and the empty sheet, unless they say otherwise. The path runs from above the sheet to below it. A height is that of the gas's centre of mass over the sheet's middle plane, as that lies about the opening. A well is a minimum in which the gas is whole, and none of its atoms lies within 1.2 times their covalent radii's sum of one of the sheet's. A minimum that fails that test counts as bonded, but for a noble gas's. The energy that is simply called the well's is that of the lowest before the path's first hump, or where the faces are alike, of any deeper one after its last, whose mirror image would come first. One within the opening is any between the first and last humps, and can lie outside the sheet. The contacts are the shortest, and the tightest for the atoms' covalent radii, and needn't be whole shells. An element's widening is the mean move, away from the gas and within the sheet's plane, of its atom that is nearest to the gas and any up to 0.3 Å further. A tilt is the angle of the molecule's axis from the upward normal.", "empty_sheet": {"cell": "In32Se32", "lattice_constant_A": 4.01, "faces_are_alike": true, "widest_straight_channel_radius_to_the_nuclei_A": 2.31, "cell_moment_muB": 0, "gap_between_the_cells_levels_at_Γ_eV": {"r²SCAN+rVV10": 2.15, "HSE06+D3(BJ)": 2.51}}, "free_gas": {"bonds_A": ["O–O 1.223"], "moment_muB": {"r²SCAN+rVV10": 2.0, "HSE06+D3(BJ)": 2.0, "rev-vdW-DF2": 2.0, "RPBE+D3(0)": 2.0}}, "outcome": "The gas bonds to the opening on its way, so it may stay there, and block it or react further, instead of passing. The search met a minimum in which the gas has broken, 3.68 eV under the free gas in r²SCAN+rVV10, which includes any change in the sheet's own form. The barrier to that wasn't calculated.", "energies": {"well_over_the_free_gas_eV": {"r²SCAN+rVV10": -0.094, "HSE06+D3(BJ)": -0.1, "rev-vdW-DF2": -0.079, "RPBE+D3(0)": -0.073}, "bonded_minimum_over_the_free_gas_eV": {"r²SCAN+rVV10": -3.68, "HSE06+D3(BJ)": -3.19, "rev-vdW-DF2": -3.47, "RPBE+D3(0)": -3.07}, "top_over_the_well_eV": {"r²SCAN+rVV10": 2.86, "HSE06+D3(BJ)": 3.42, "rev-vdW-DF2": 2.52, "RPBE+D3(0)": 3.16}}, "the_gas's_vibrations_per_cm": {"about": "Harmonic, with the sheet held still, and negative where imaginary. Those under about 100 are within the noise.", "free": [1645], "at_the_top": [140, 146, 267, 384, 946], "along_the_path": -121}, "what_zero_point_energy_would_add_to_the_top_eV": 0.015, "well_before_the_top": {"height_A": 5.69, "tilt_degrees": 81, "own_bonds_A": ["O–O 1.223"], "closest_contacts_A": ["O to Se 3.61", "O to Se 3.62", "O to Se 3.74", "O to Se 3.80", "O to Se 3.83", "O to In 4.20"], "bader_charge_e": -0.01, "largest_move_of_a_sheet_atom_A": 0.01, "cell_moment_muB": {"r²SCAN+rVV10": 2.0, "HSE06+D3(BJ)": 2.0, "rev-vdW-DF2": 2.0, "RPBE+D3(0)": 2.0}, "gap_between_the_cells_levels_at_Γ_eV": {"r²SCAN+rVV10": 2.1, "HSE06+D3(BJ)": 2.51}}, "bonded_minimum": {"height_A": 0.0, "tilt_degrees": 90, "own_bonds_A": ["O–O 3.555"], "closest_contacts_A": ["O to In 2.04", "O to In 2.04", "O to In 2.05", "O to In 2.05"], "bader_charge_e": -2.48, "largest_move_of_a_sheet_atom_A": 0.51, "sheet_bonds_opened": ["In–In from 2.78 to 3.67 Å", "In–In from 2.78 to 3.76 Å"], "cell_moment_muB": 0, "gap_between_the_cells_levels_at_Γ_eV": {"r²SCAN+rVV10": 2.06, "HSE06+D3(BJ)": 2.43}}, "path": {"about": "In r²SCAN+rVV10 on the quicker settings and the coarser mesh, with the smearing's entropy. Here energies count from the first image, in which the gas is already near the sheet, at about -0.08 eV from the free gas. The images include the saddles that were climbed. The others are only roughly relaxed, on springs, and can lie a few per cent over those. Of two humps that mirror each other only one was climbed. ", "images_height_A": [6.05, 5.24, 4.45, 3.65, 2.57, 2.07, 1.32, 0.48, -0.04, -0.33, -0.68, -1.33, -1.88, -2.4, -2.55, -2.65, -2.86, -3.46, -3.83, -4.49, -4.73, -5.23, -6.05], "images_eV": [0.0, 0.07, 0.51, 1.48, 2.54, 2.48, 2.22, 0.94, 0.49, 0.95, 1.27, 0.86, 0.63, 0.52, 0.98, 1.52, 2.18, 2.14, 1.93, 0.6, 0.3, 0.03, 0.0], "images_tilt_degrees": [3, 2, 3, 2, 28, 9, 1, 8, 13, 50, 65, 58, 24, 13, 61, 79, 37, 22, 33, 49, 59, 72, 68], "images_cell_moment_muB": [2.0, 2.0, 2.0, 2.0, 2.0, 2.0, 2.0, 2.0, 2.0, 2.0, 2.0, 0.0, 0.0, 0.0, 0.0, 0.0, 0.0, 0.0, 0.0, 2.0, 2.0, 2.0, 2.0], "saddles": [{"height_A": 2.57, "eV": 2.54}], "other_paths_tops_eV": [2.54]}, "structures": {"about": "Cartesian positions in Å, from r²SCAN+rVV10, of the guest and then of 24 of the sheet's atoms about its way.", "cell": [[16.041, 0.0, 0.0], [-8.021, 13.892, 0.0], [0.0, 0.0, 19.0]], "empty": ["In 0.00 2.32 1.39", "In 0.00 2.31 -1.39", "Se 2.00 1.16 2.68", "Se 2.01 1.16 -2.68", "Se 0.00 4.63 2.68", "Se 0.00 4.63 -2.68", "In 2.01 -1.16 1.39", "In 2.01 -1.16 -1.39", "Se 4.01 -2.32 2.68", "Se 4.01 -2.32 -2.68", "In 4.01 2.32 1.39", "In 4.01 2.31 -1.39", "Se -4.01 -2.32 2.68", "Se -4.01 -2.32 -2.68", "In -4.01 2.32 1.39", "In -4.01 2.32 -1.39", "Se -2.01 1.16 2.68", "Se -2.01 1.16 -2.68", "In 0.00 -4.63 1.39", "In 0.00 -4.63 -1.39", "In -2.01 -1.16 1.39", "In -2.01 -1.16 -1.39", "Se 0.00 -2.32 2.68", "Se 0.00 -2.32 -2.68"], "well_before_the_top": ["O 0.11 2.14 5.60", "O -0.18 0.96 5.78", "In 0.00 2.32 1.40", "In 0.00 2.32 -1.38", "Se 2.01 1.15 2.68", "Se 2.00 1.16 -2.68", "Se 0.00 4.63 2.69", "Se 0.00 4.63 -2.67", "In 2.00 -1.16 1.39", "In 2.00 -1.16 -1.39", "Se 4.01 -2.32 2.68", "Se 4.01 -2.31 -2.68", "In 4.01 2.31 1.39", "In 4.01 2.32 -1.39", "Se -4.01 -2.32 2.68", "Se -4.01 -2.32 -2.68", "In -4.01 2.32 1.38", "In -4.01 2.32 -1.40", "Se -2.01 1.16 2.68", "Se -2.00 1.16 -2.68", "In 0.00 -4.63 1.39", "In 0.00 -4.63 -1.39", "In -2.01 -1.16 1.39", "In -2.01 -1.16 -1.39", "Se 0.00 -2.31 2.69", "Se 0.00 -2.32 -2.69"], "bonded_minimum": ["O -3.15 2.70 0.00", "O 0.07 1.19 0.00", "In -0.03 2.10 1.83", "In -0.03 2.10 -1.83", "Se 2.15 1.11 2.92", "Se 2.15 1.11 -2.92", "Se -0.04 4.60 2.58", "Se -0.04 4.60 -2.58", "In 2.03 -1.06 1.38", "In 2.03 -1.06 -1.38", "Se 4.02 -2.32 2.68", "Se 4.01 -2.31 -2.68", "In 3.97 2.30 1.40", "In 3.97 2.30 -1.40", "Se -4.00 -2.32 2.66", "Se -4.00 -2.32 -2.66", "In -3.88 2.38 1.88", "In -3.88 2.38 -1.88", "Se -2.03 1.00 3.12", "Se -2.03 1.00 -3.12", "In -0.01 -4.60 1.38", "In -0.02 -4.60 -1.38", "In -2.02 -1.03 1.38", "In -2.02 -1.03 -1.38", "Se 0.00 -2.25 2.60", "Se 0.00 -2.25 -2.60"]}, "run_times": ["r²SCAN+rVV10 relaxations of the perfect sheet's unit in VASP, at eight lattice constants (4 atoms): 684 s on 32 vCPUs (Intel Xeon).", "r²SCAN+rVV10 relaxation in VASP, with any trials of other spin states, 6 runs (64 to 66 atoms): 241 to 11,973 s each on 32 vCPUs (AMD EPYC, Intel Xeon).", "r²SCAN+rVV10 relaxation in VASP, with any trials of other spin states (2 atoms): 500 s on 8 vCPUs (AMD EPYC).", "a search for resting places and paths, by the learned potential PET-MAD-S 1.6 (66 atoms): 758 s on 8 vCPUs (AMD EPYC).", "r²SCAN+rVV10 relaxation of one image across its path, in VASP, 46 runs (66 atoms): 822 to 10,944 s each on 16 vCPUs (AMD EPYC, Intel Xeon).", "r²SCAN+rVV10 search for a saddle in VASP, with the guest's vibrations and any trials of other spin states there, 3 runs (66 atoms): 5,786 to 6,699 s each on 32 vCPUs (AMD EPYC).", "single points in VASP, with any trials of other spin states, by r²SCAN+rVV10, rev-vdW-DF2, RPBE+D3(0), 5 runs (2 to 66 atoms): 994 to 13,805 s each on 16 vCPUs (AMD EPYC, Intel Xeon).", "single points in VASP, with any trials of other spin states, by r²SCAN+rVV10, HSE06+D3(BJ), 4 runs (64 to 66 atoms): 1,043 to 9,935 s each on 32 vCPUs (AMD EPYC, Intel Xeon).", "single points in VASP, with any trials of other spin states, by r²SCAN+rVV10 (64 atoms): 1,024 s on 16 vCPUs (AMD EPYC).", "the guest's vibrations by finite differences, in r²SCAN+rVV10, in VASP (2 atoms): 1,235 s on 8 vCPUs (AMD EPYC).", "single points of the free guest in VASP, with no result as it ran out of memory: 581 s on 8 vCPUs (AMD EPYC).", "single points in VASP, with any trials of other spin states, by r²SCAN+rVV10, HSE06+D3(BJ) (2 atoms): 682 s on 8 vCPUs (AMD EPYC).", "single points in VASP, with any trials of other spin states, by r²SCAN+rVV10 (2 atoms): 155 s on 8 vCPUs (AMD EPYC)."]}